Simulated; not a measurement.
{"defect": "interstitial N", "place": "1.7 Å into the amorphous InGaZn₄O₇ from interface 1, amorphous InGaZn₄O₇ under amorphous Al₂O₃", "stack": "amorphous Al₂O₃ on amorphous InGaZn₄O₇", "series": ["an interstitial at one place by the interface (at atom O255) in a stack of amorphous Al₂O₃ on amorphous InGaZn₄O₇, by its element"], "model": "The clean cell has 273 atoms and is 11.0 × 11.0 Å in the plane. It repeats 14 Å of amorphous InGaZn₄O₇ and 11 Å of amorphous Al₂O₃, with no vacuum. The periodic stack has 14 Å of amorphous InGaZn₄O₇ and 11 Å of amorphous Al₂O₃, with two abrupt interfaces and no hydrogen. Both glasses were melted and quenched together, with walls to keep their cations from mixing, on the learned potential NEP89, and then annealed on the learned potential PET-MAD, while a restraint kept the layers from polarising along the normal. This one was chosen from 10 that r²SCAN relaxed, by their energies, gaps, built-in fields and odd coordinations. r²SCAN aged it by keeping whichever of 490 local disturbances lowered it, and relaxed its atoms and its period at a fixed area. The disorder of so small a cell leaves a built-in field of about 0.6 V/nm in the amorphous Al₂O₃, in r²SCAN. It is one model of many possible local structures.", "method": "Plane-wave PAW DFT in our DFT code, with waves that fade out about a cutoff of 510 eV and end at 561, the one k-point (¼, ¼, ¼) and 0.01 eV of Gaussian smearing. The meta-GGA r²SCAN and the screened hybrid HSE06 each relaxed all the atoms, at a fixed lattice. The learned potential PET-MAD, which knows no charge, relaxed 80 starts near this site and proposed 32 forms. Rough neutral single points, and then the relaxed states' orbitals, suggested which charges could be stable with the Fermi level between about -0.1 and 4.1 eV on HSE06's scale below. No charge past ±4 was tried, nor past ±2 in a cell that differs from the clean one only by an O atom or an added H. This case is an exception, as its search went on to +5. r²SCAN relaxed the likeliest forms, and some that were built by rule, with the charge +5, +3, +2, +1, 0, −1, −2 or −3. In each charge that it held, it also relaxed any new form among the lowest two that another learned potential found from those forms and 32 or more distortions. That search had two rounds, whose starts and forms are counted together, repeats included. The second had more and other distortions, and handed up to twice as many forms to r²SCAN. HSE06 relaxed the lowest of them and further starts, with the charge +3, +2, +1, 0 or −1. Each charge's lowest state was then solved again, in every functional, with a free spin and a search for lower electronic states. A charge counts only if it stays at the defect. Its periodic images are removed by this study's own solution of Komsa and Pasquarello's model, with a Gaussian charge and a fitted dipole between layers of calculated permittivity, lined up at the far atoms. As a check, HSE06 relaxed each state again in a cell of twice the area, without that search. A layer's band edges are calculated apart, in the same functional on a k-mesh, and lined up by the potential at its inner atoms. They are the bulk material's, and lack a thin layer's confinement, though a monolayer's are those of the lone sheet. A crystal's have r²SCAN's shift from spin–orbit coupling, which nothing else has, and a glass's lie in the tails of its bands. No energy has vibrations or temperature.", "known_errors": "Against 10 measured levels of dangling bonds at Si and SiC under SiO₂, HSE06 was 0.58 eV off on average (28% of the gap). That failed our check, as it did no better between like cases than predicting no change. On Si its +1/0 levels were on average 0.31 eV too low (28%), and its 0/−1 levels 0.13 eV too high (12%). On SiC those of a C adatom over a second-layer C, which may not be the measured centre, were 2.01 eV too high (62%). Against 46 measured levels of main-group defects in bulk crystals, placed in the middle of such stacks' channels, HSE06 gave a value for 43, and was 0.13 eV off on average (7% of the gap). That missed our marks, but beat predicting no change between like cases. Against 24 measured levels of transition metals placed likewise, HSE06 was 0.18 eV off on average (13% of the gap). That passed our check. Against 9 measured levels in insulators, which are less surely assigned, HSE06 gave a value for 7, and was 0.54 eV off on average (8% of the insulator's calculated gap), mostly too low. That missed our marks, but beat predicting no change between like cases. Against 36 measured valence offsets at insulators, HSE06 was 0.73 eV off on average (36% of their size), mostly too low. That missed our marks, but beat predicting no change between like cases. HSE06's isotropic hyperfine couplings were a median of 22% from 9 measured ones. That missed our marks, but beat predicting no change between like cases. A 4×4 k-mesh moved r²SCAN's formation energies of seven defects by up to 0.03 eV (about 1%) in a stack on Si that is 12 Å wide, and a Si vacancy's by 0.18 eV (about 5%) in one of 11 Å. The search for forms had one round unless the method says two, and it can miss a lower one, above all in a glass. After one round, a harder search put some charge over 0.1 eV lower in r²SCAN in 18 of 70 random defects, by 0.55 eV on average (19% of those formation energies) and up to 1.3. After two, a third round did so in 8 of 50 others, by 0.47 eV on average (23% of those formation energies) and up to 1.0. A state with fewer than two unpaired electrons had our DFT code's light search for lower electronic states, and its standard one lowered none of 180 such states. In 139 defects, VASP's r²SCAN levels on the same structures differed by 0.02 eV on average (0.8% of the first layer's HSE06 gap).", "notes": ["In charge +1 the atoms ended in different forms in HSE06 and r²SCAN, so part of their difference is one of structure.", "A cell of twice the area moves HSE06's energy of charge +3 by +0.25 eV and +2 by +0.26 eV, so the values aren't converged to better than that.", "In a cell of twice the area, charge +3 relaxed to other bonds, which is part of its change there.", "A level within about 1 eV of an edge of amorphous InGaZn₄O₇ may be that of a carrier which the glass traps by itself, beside the defect.", "In charge +3 it lies 1.8 Å into the amorphous Al₂O₃ from interface 1, amorphous InGaZn₄O₇ under amorphous Al₂O₃.", "In charge +2 it lies 1.9 Å into the amorphous Al₂O₃ from interface 1, amorphous InGaZn₄O₇ under amorphous Al₂O₃.", "In charge +1 it lies 1.6 Å into the amorphous Al₂O₃ from interface 1, amorphous InGaZn₄O₇ under amorphous Al₂O₃.", "In HSE06 the valence band of amorphous Al₂O₃ reaches into the gap of amorphous InGaZn₄O₇, to 0.20 eV, so a level or a Fermi level under that lies in that band.", "At a level outside the gap of amorphous InGaZn₄O₇, one of the two charges would in time give its carrier to those bands. It stays at the defect here, since this thin cell's gap is wider or its own atoms hold it.", "In r²SCAN charge +1 has another spin than in HSE06."], "conventions": "Edges, levels and orbitals count from each functional's own valence edge of amorphous InGaZn₄O₇, where that layer comes nearest to the defect. A formation energy has the Fermi level there, and exchanges atoms with N₂ molecules. Atoms keep their numbers in the clean stack. The near atoms' places count from the defect's centre, with z across the layers. Each is at its periodic image nearest that, so a bond may cross the cell's edge. An IAO charge is an atom's charge in our DFT code's intrinsic atomic orbitals. A distortion includes any shift of whole layers against each other, which so small a cell can exaggerate.", "band_edges_eV": {"HSE06": {"amorphous InGaZn₄O₇": {"valence": 0.0, "conduction": 2.47}, "amorphous Al₂O₃": {"valence": 0.2, "conduction": 5.63}}, "HISS": {"amorphous InGaZn₄O₇": {"valence": 0.0, "conduction": 3.4}, "amorphous Al₂O₃": {"valence": 0.11, "conduction": 6.62}}, "TASK": {"amorphous InGaZn₄O₇": {"valence": 0.0, "conduction": 2.25}, "amorphous Al₂O₃": {"valence": 0.06, "conduction": 6.18}}, "r²SCAN": {"amorphous InGaZn₄O₇": {"valence": 0.0, "conduction": 1.32}, "amorphous Al₂O₃": {"valence": 0.14, "conduction": 4.51}}}, "lowest held charges as the Fermi level rises through the gap of amorphous InGaZn₄O₇": {"HSE06": ["+3", "+2"], "HISS": ["+3", "+2", "0", "−1"], "TASK": ["+3", "+2", "0", "−1"], "r²SCAN": ["+3", "+2"]}, "charge_transition_levels": [{"charges": "+3/+2", "eV": {"HSE06": 1.24, "HISS": 1.65, "TASK": 0.6, "r²SCAN": 0.39}, "against amorphous InGaZn₄O₇": {"in the gap": ["HSE06", "HISS", "TASK", "r²SCAN"]}, "in_HSE06": {"both_charges_can_be_the_lowest": true, "mass_weighted_distortion_angstrom_root_u": 7.0, "note": "The two charges differ in their bonds, so the distortion and any relaxation energy include that rebonding, which may have a barrier.", "from the edges of amorphous InGaZn₄O₇, eV": {"over_valence": 1.24, "under_conduction": 1.23}, "from the edges of amorphous Al₂O₃, eV": {"over_valence": 1.05, "under_conduction": 4.39}, "at the fixed atoms of charge +3": {"vertical_level_eV": 2.78, "relaxation_energy_eV": 1.54}, "eV in a cell of twice the area": 1.25}}, {"charges": "+2/+1", "eV": {"HSE06": 2.77, "HISS": 3.34, "TASK": 2.01, "r²SCAN": 1.78}, "against amorphous InGaZn₄O₇": {"over the conduction edge": ["HSE06", "r²SCAN"], "in the gap": ["HISS", "TASK"]}, "in_HSE06": {"both_charges_can_be_the_lowest": false, "mass_weighted_distortion_angstrom_root_u": 4.5, "from the edges of amorphous InGaZn₄O₇, eV": {"over_valence": 2.77, "under_conduction": -0.29}, "from the edges of amorphous Al₂O₃, eV": {"over_valence": 2.57, "under_conduction": 2.87}, "at the fixed atoms of charge +1": {"vertical_level_eV": 0.9, "relaxation_energy_eV": 1.87}, "eV in a cell of twice the area": 2.64}}, {"charges": "+2/0", "eV": {"HSE06": 2.52, "HISS": 2.93, "TASK": 1.58, "r²SCAN": 1.51}, "against amorphous InGaZn₄O₇": {"over the conduction edge": ["HSE06", "r²SCAN"], "in the gap": ["HISS", "TASK"]}, "in_HSE06": {"both_charges_can_be_the_lowest": true, "mass_weighted_distortion_angstrom_root_u": 23.4, "note": "The two charges differ in their bonds, so the distortion and any relaxation energy include that rebonding, which may have a barrier.", "from the edges of amorphous InGaZn₄O₇, eV": {"over_valence": 2.52, "under_conduction": -0.05}, "from the edges of amorphous Al₂O₃, eV": {"over_valence": 2.33, "under_conduction": 3.11}, "eV in a cell of twice the area": 2.41}}, {"charges": "+1/0", "eV": {"HSE06": 2.28, "HISS": 2.52, "TASK": 1.15, "r²SCAN": 1.24}, "against amorphous InGaZn₄O₇": {"in the gap": ["HSE06", "HISS", "TASK", "r²SCAN"]}, "in_HSE06": {"both_charges_can_be_the_lowest": false, "mass_weighted_distortion_angstrom_root_u": 22.8, "note": "The two charges differ in their bonds, so the distortion and any relaxation energy include that rebonding, which may have a barrier.", "from the edges of amorphous InGaZn₄O₇, eV": {"over_valence": 2.28, "under_conduction": 0.2}, "from the edges of amorphous Al₂O₃, eV": {"over_valence": 2.08, "under_conduction": 3.36}, "at the fixed atoms of charge 0": {"vertical_level_eV": 0.7, "relaxation_energy_eV": 1.57}, "eV in a cell of twice the area": 2.18}}, {"charges": "0/−1", "eV": {"HSE06": 2.72, "HISS": 3.28, "TASK": 2.03, "r²SCAN": 1.83}, "against amorphous InGaZn₄O₇": {"over the conduction edge": ["HSE06", "r²SCAN"], "in the gap": ["HISS", "TASK"]}, "in_HSE06": {"both_charges_can_be_the_lowest": true, "note": "The two charges differ in their bonds, so the distortion and any relaxation energy include that rebonding, which may have a barrier.", "from the edges of amorphous InGaZn₄O₇, eV": {"over_valence": 2.72, "under_conduction": -0.25}, "from the edges of amorphous Al₂O₃, eV": {"over_valence": 2.53, "under_conduction": 2.91}, "at the fixed atoms of charge −1": {"vertical_level_eV": 1.1, "relaxation_energy_eV": 1.62}, "eV in a cell of twice the area": 2.8}}], "U = E(q+1) + E(q−1) − 2E(q), in eV, by q": {"+2": {"HSE06": 1.52, "HISS": 1.69, "TASK": 1.42, "r²SCAN": 1.39}, "+1": {"HSE06": -0.49, "HISS": -0.82, "TASK": -0.86, "r²SCAN": -0.54}, "0": {"HSE06": 0.45, "HISS": 0.77, "TASK": 0.88, "r²SCAN": 0.59}}, "charge_states": [{"charge": "+3", "formation_energy_eV": {"HSE06": -2.28, "HISS": -3.68, "r²SCAN": 0.47}, "in_HSE06": {"net_spin_moment_mu_B": 0, "atoms": [{"atom": "N274", "bonds_angstrom": {"O70": 1.211, "O228": 1.237, "Al168": 2.059}, "bond_angles_degrees": [116.7, 118.5, 122.8], "iao_charge": 0.38}, {"atom": "Ga3", "bonds_angstrom": {"O259": 1.827, "O102": 1.845, "O88": 1.882, "O140": 1.902}, "bond_angles_degrees": [87.3, 94.4, 104.7, 113.3, 114.2, 136.5], "iao_charge": 0.97, "iao_charge_in_the_clean_stack": 0.97}, {"atom": "O77", "bonds_angstrom": {"Ga4": 1.848, "Ga9": 1.854, "Zn38": 2.217}, "bond_angles_degrees": [101.8, 112.2, 125.8], "iao_charge": -0.86, "iao_charge_in_the_clean_stack": -0.79}, {"atom": "Ga9", "bonds_angstrom": {"O247": 1.78, "O258": 1.826, "O77": 1.854, "O237": 1.893}, "bond_angles_degrees": [96.3, 100.1, 110.9, 115.4, 117.0, 117.9], "iao_charge": 1.06, "iao_charge_in_the_clean_stack": 1.06}, {"atom": "O104", "bonds_angstrom": {"Al186": 1.717, "Zn38": 1.85, "Zn24": 2.093}, "bond_angles_degrees": [94.4, 115.9, 143.4], "iao_charge": -1.13, "iao_charge_in_the_clean_stack": -1.06}, {"atom": "Zn34", "bonds_angstrom": {"O255": 1.931, "O203": 1.935, "O215": 2.062, "O143": 2.168}, "bond_angles_degrees": [94.3, 94.9, 102.4, 112.6, 120.3, 127.2], "iao_charge": 1.53, "iao_charge_in_the_clean_stack": 1.54}, {"atom": "O222", "bonds_angstrom": {"Al162": 1.782, "Al168": 1.821, "Al144": 1.962}, "bond_angles_degrees": [101.7, 123.0, 128.1], "iao_charge": -0.91, "iao_charge_in_the_clean_stack": -0.95}, {"atom": "Zn38", "bonds_angstrom": {"O104": 1.85, "O118": 1.935, "O102": 1.971, "O77": 2.217}, "bond_angles_degrees": [81.6, 90.2, 96.8, 105.6, 118.0, 143.7], "iao_charge": 1.52, "iao_charge_in_the_clean_stack": 1.51}], "new_bonds_angstrom": {"Ga4–O114": 2.03, "Zn34–O143": 2.17, "Zn38–O77": 2.22, "O70–N274": 1.21, "O115–Al168": 2.07, "O142–Al166": 1.83, "Al168–N274": 2.06, "O228–N274": 1.24}, "broken_bonds_angstrom": {"Ga3–O77": 2.46, "Ga9–O104": 2.89, "Zn34–O222": 2.5, "Zn38–O269": 3.33, "Zn63–O142": 3.26, "O70–Al166": 2.41, "O70–Al168": 2.9, "Al168–O228": 2.86}, "largest_move_of_a_host_atom_angstrom": {"within 5 Å": 1.18, "beyond": 0.83}, "localised_orbitals": [{"eV": 2.24, "spin": "both", "filling": 0.0, "share_on_the_near_atoms": 0.97, "largest_shares": {"N274": 0.44, "O70": 0.22, "O228": 0.2}}], "included_correction_for_periodic_images_eV": 0.55, "near_atoms_angstrom": {"O123": [-0.27, -0.17, -0.44], "Zn52": [1.17, -1.17, 0.33], "Zn61": [-0.42, 1.62, 0.54], "Zn28": [0.35, 0.95, -2.01], "Zn53": [-1.74, -1.14, -1.29], "O122": [-0.45, 2.54, -1.21], "O245": [-2.1, 1.3, 1.5], "O118": [2.63, -0.37, 1.35], "O239": [1.25, 2.19, 1.72], "O259": [1.42, -2.53, -1.1], "O219": [2.35, 0.8, -1.96], "O215": [0.94, -2.69, 1.7], "Zn34": [-1.06, -3.0, 1.29], "O255": [-2.39, -1.74, 1.92], "O143": [-1.47, -3.09, -0.83], "Al146": [-3.15, -0.15, 1.57], "N274": [0.45, -0.57, 3.47], "O78": [-3.5, -0.56, -0.3], "O228": [-0.77, -0.36, 3.55], "O70": [1.18, 0.37, 3.7], "Ga3": [3.19, -2.63, -1.54], "Al168": [1.11, -2.52, 3.47], "Zn38": [3.94, -1.79, 1.36], "O102": [4.28, -1.5, -0.56], "Al144": [-2.22, -1.9, 3.77], "O222": [-0.62, -3.02, 3.75], "Ga4": [1.82, -4.41, 1.48], "O77": [3.33, -3.79, 0.62], "O88": [3.6, -1.83, -3.19], "O203": [-2.12, -4.56, 1.74], "Zn24": [-3.8, -3.6, 1.79], "O237": [-4.59, -3.77, -0.3], "O140": [3.37, -4.31, -2.42], "O104": [-5.43, -2.31, 2.07], "O258": [4.44, 4.78, -0.3], "Al162": [-0.41, -4.43, 4.82], "Ga9": [4.96, -4.67, 0.52], "Al186": [-5.35, -2.37, 3.79], "O247": [-5.21, -5.02, 2.06]}}, "change of HSE06's formation energy in a cell of twice the area, eV": 0.25, "higher_forms_without_the_electronic_search": {"r²SCAN": [{"eV_higher": 0.32, "net_spin_moment_mu_B": 0, "new_bonds_angstrom": {"Ga4–O114": 2.15, "Zn34–O143": 2.14, "Zn38–O77": 2.15, "O70–N274": 1.24, "O142–Al166": 1.84, "O228–N274": 1.29}, "broken_bonds_angstrom": {"Ga3–O77": 2.52, "Ga9–O104": 2.84, "Zn24–O255": 2.4, "Zn34–O222": 2.5, "Zn38–O269": 3.33, "O70–Al194": 3.05, "O101–Al146": 2.32, "Al144–O228": 2.34}}, {"eV_higher": 0.71, "net_spin_moment_mu_B": 0, "new_bonds_angstrom": {"Ga4–O114": 2.14, "Zn34–O143": 2.15, "Zn38–O77": 2.2, "O70–N274": 1.32, "O142–Al166": 1.82, "O228–N274": 1.21}, "broken_bonds_angstrom": {"Ga3–O77": 2.36, "Ga9–O104": 2.92, "Zn24–O255": 2.65, "Zn34–O222": 2.53, "Zn38–O269": 3.39, "O70–Al166": 2.87, "O70–Al194": 2.67, "O101–Al146": 2.63, "Al144–O228": 2.96, "Al149–O257": 2.85, "Al168–O228": 3.45}}, {"eV_higher": 2.23, "net_spin_moment_mu_B": 0, "new_bonds_angstrom": {"Zn34–O143": 2.11, "Zn38–O77": 2.08, "O87–Al192": 2.09, "O101–Al186": 1.93, "O104–Al146": 1.9, "O228–N274": 1.4, "O245–N274": 1.43, "O255–N274": 1.5}, "broken_bonds_angstrom": {"Ga3–O77": 2.61, "Ga9–O104": 3.02, "Zn24–O255": 2.92, "Zn34–O222": 2.6, "Zn38–O269": 2.91, "Zn61–O245": 2.71, "O101–Al149": 2.79, "Al168–O228": 2.42}}]}}, {"charge": "+2", "formation_energy_eV": {"HSE06": -1.04, "HISS": -2.04, "r²SCAN": 0.86}, "in_HSE06": {"net_spin_moment_mu_B": 1, "atoms": [{"atom": "N274", "bonds_angstrom": {"O228": 1.301, "O70": 1.306, "Al168": 1.886}, "bond_angles_degrees": [113.8, 120.5, 125.1], "iao_charge": 0.13}, {"atom": "Ga9", "bonds_angstrom": {"O247": 1.775, "O258": 1.831, "O77": 1.854, "O237": 1.894}, "bond_angles_degrees": [96.8, 99.3, 110.4, 114.7, 117.1, 119.4], "iao_charge": 1.06, "iao_charge_in_the_clean_stack": 1.06}, {"atom": "O104", "bonds_angstrom": {"Al186": 1.712, "Zn38": 1.856, "Zn24": 2.086}, "bond_angles_degrees": [93.4, 115.2, 145.0], "iao_charge": -1.12, "iao_charge_in_the_clean_stack": -1.06}, {"atom": "Zn38", "bonds_angstrom": {"O104": 1.856, "O118": 1.932, "O102": 1.984, "O77": 2.223}, "bond_angles_degrees": [79.9, 89.1, 97.2, 102.0, 117.7, 144.9], "iao_charge": 1.52, "iao_charge_in_the_clean_stack": 1.51}, {"atom": "O269", "bonds_angstrom": {"Al192": 1.757, "Al146": 1.81, "Zn48": 1.936}, "bond_angles_degrees": [102.2, 110.3, 121.2], "iao_charge": -1.05, "iao_charge_in_the_clean_stack": -1.08}, {"atom": "Zn63", "bonds_angstrom": {"O96": 1.881, "O202": 1.93, "O258": 1.942, "O128": 2.062}, "bond_angles_degrees": [88.0, 91.3, 100.9, 114.2, 117.4, 142.8], "iao_charge": 1.51, "iao_charge_in_the_clean_stack": 1.51}, {"atom": "O142", "bonds_angstrom": {"Al166": 1.919, "Zn62": 1.97, "Zn48": 1.992, "Zn45": 2.104}, "bond_angles_degrees": [93.1, 99.5, 106.6, 107.8, 123.4, 123.4], "iao_charge": -1.21, "iao_charge_in_the_clean_stack": -1.35}, {"atom": "O70", "bonds_angstrom": {"N274": 1.306, "Al194": 1.974, "Al166": 2.091}, "bond_angles_degrees": [117.1, 117.3, 125.7], "iao_charge": -0.44, "iao_charge_in_the_clean_stack": -0.9}], "new_bonds_angstrom": {"Ga4–O114": 2.02, "Zn38–O77": 2.22, "O70–N274": 1.31, "O73–Al168": 2.03, "O87–Al164": 2.25, "O142–Al166": 1.92, "Al168–N274": 1.89, "O228–N274": 1.3}, "broken_bonds_angstrom": {"Ga9–O104": 2.88, "Zn38–O269": 3.34, "Zn63–O142": 3.43, "O70–Al168": 2.85, "O73–Al181": 2.34, "Al168–O228": 2.78}, "largest_move_of_a_host_atom_angstrom": {"within 5 Å": 1.05, "beyond": 0.48}, "hirshfeld_spins": {"N274": 0.52, "O228": 0.2, "O70": 0.15}, "hyperfine_couplings_MHz": [{"atom": "N274", "isotope": "N-14", "isotropic": 37.0, "principal_values": [-0.9, 0.5, 111.5]}, {"atom": "O228", "isotope": "O-17", "isotropic": -30.3, "principal_values": [-102.9, 4.8, 7.1]}, {"atom": "O70", "isotope": "O-17", "isotropic": -12.3, "principal_values": [-63.5, 12.2, 14.4]}, {"atom": "Al149", "isotope": "Al-27", "isotropic": 30.1, "principal_values": [26.4, 26.7, 37.1]}], "localised_orbitals": [{"eV": 0.23, "spin": "up", "filling": 1.0, "share_on_the_near_atoms": 0.95, "largest_shares": {"N274": 0.41, "O228": 0.22, "O70": 0.19}}, {"eV": 3.61, "spin": "down", "filling": 0.0, "share_on_the_near_atoms": 0.93, "largest_shares": {"N274": 0.49, "O228": 0.18, "O70": 0.13}}], "included_correction_for_periodic_images_eV": 0.21, "near_atoms_angstrom": {"O123": [-0.31, -0.22, -0.39], "Zn52": [1.08, -1.24, 0.47], "Zn61": [-0.45, 1.58, 0.56], "Zn28": [0.32, 0.89, -1.97], "Zn53": [-1.78, -1.2, -1.22], "O122": [-0.5, 2.49, -1.22], "O245": [-2.17, 1.32, 1.44], "O118": [2.58, -0.39, 1.36], "O239": [1.16, 2.19, 1.69], "O259": [1.36, -2.53, -1.02], "O219": [2.3, 0.77, -1.91], "O255": [-2.41, -1.74, 1.85], "O215": [1.01, -2.74, 1.95], "Al146": [-3.18, -0.15, 1.53], "Zn34": [-1.0, -3.06, 1.54], "O228": [-0.82, -0.26, 3.5], "O78": [-3.55, -0.55, -0.34], "Al166": [2.59, 1.14, 2.28], "N274": [0.44, -0.57, 3.58], "Zn45": [3.65, 0.48, -0.53], "O70": [1.23, 0.47, 3.71], "Zn62": [2.44, 3.35, 0.53], "O142": [3.75, 1.95, 0.98], "Zn38": [3.89, -1.8, 1.41], "O102": [4.25, -1.5, -0.52], "Al168": [0.98, -2.37, 3.76], "O96": [-4.25, 2.5, -0.35], "O77": [3.31, -3.79, 0.59], "O269": [-4.8, 0.56, 1.94], "Zn24": [-3.81, -3.58, 1.76], "Al194": [1.15, 1.45, 5.42], "Zn48": [-5.32, 2.31, 1.3], "O237": [-4.62, -3.78, -0.32], "Al192": [-4.79, 0.53, 3.69], "O104": [-5.43, -2.3, 2.04], "O128": [4.3, 3.77, -2.87], "O258": [4.41, 4.78, -0.28], "O202": [-4.06, 4.69, -2.31], "Zn63": [-5.37, 3.68, -1.31], "Ga9": [4.94, -4.67, 0.54], "Al186": [-5.26, -2.29, 3.74], "O247": [-5.21, -5.03, 2.05]}}, "change of HSE06's formation energy in a cell of twice the area, eV": 0.26, "higher_forms_without_the_electronic_search": {"r²SCAN": [{"eV_higher": 0.27, "net_spin_moment_mu_B": 1, "new_bonds_angstrom": {"Ga4–O114": 2.19, "Zn34–O143": 2.24, "Zn38–O77": 2.18, "O70–N274": 1.35, "O142–Al166": 1.9, "O228–N274": 1.39}, "broken_bonds_angstrom": {"Ga3–O77": 2.45, "Ga9–O104": 2.8, "Zn38–O269": 3.23, "O70–Al194": 2.88}}, {"eV_higher": 0.41, "net_spin_moment_mu_B": 1, "new_bonds_angstrom": {"Ga4–O114": 2.08, "Zn38–O77": 2.19, "O70–N274": 1.32, "O73–Al168": 2.06, "O87–Al164": 2.15, "O142–Al166": 1.91, "O228–N274": 1.41}, "broken_bonds_angstrom": {"Ga3–O77": 2.36, "Ga9–O104": 2.81, "Zn38–O269": 3.35, "O70–Al168": 2.76, "O101–Al146": 2.32}}]}}, {"charge": "+1", "formation_energy_eV": {"HSE06": 1.73, "HISS": 1.3, "r²SCAN": 2.65}, "in_HSE06": {"net_spin_moment_mu_B": 0, "atoms": [{"atom": "N274", "bonds_angstrom": {"O228": 1.398, "O70": 1.404, "Al168": 1.859}, "bond_angles_degrees": [110.6, 115.4, 115.6], "iao_charge": -0.24}, {"atom": "Ga9", "bonds_angstrom": {"O247": 1.773, "O258": 1.833, "O77": 1.85, "O237": 1.892}, "bond_angles_degrees": [96.8, 98.4, 110.5, 114.2, 117.4, 120.4], "iao_charge": 1.06, "iao_charge_in_the_clean_stack": 1.06}, {"atom": "O104", "bonds_angstrom": {"Al186": 1.712, "Zn38": 1.854, "Zn24": 2.082}, "bond_angles_degrees": [93.3, 115.7, 145.4], "iao_charge": -1.12, "iao_charge_in_the_clean_stack": -1.06}, {"atom": "Zn38", "bonds_angstrom": {"O104": 1.854, "O118": 1.922, "O102": 1.984, "O77": 2.241}, "bond_angles_degrees": [79.4, 87.9, 97.1, 101.8, 118.3, 144.5], "iao_charge": 1.52, "iao_charge_in_the_clean_stack": 1.51}, {"atom": "O269", "bonds_angstrom": {"Al192": 1.756, "Al146": 1.823, "Zn48": 1.935}, "bond_angles_degrees": [100.2, 109.1, 122.5], "iao_charge": -1.05, "iao_charge_in_the_clean_stack": -1.08}, {"atom": "Zn63", "bonds_angstrom": {"O96": 1.876, "O202": 1.932, "O258": 1.937, "O128": 2.069}, "bond_angles_degrees": [88.0, 90.8, 101.1, 114.5, 117.1, 143.2], "iao_charge": 1.51, "iao_charge_in_the_clean_stack": 1.51}, {"atom": "O142", "bonds_angstrom": {"Zn62": 1.947, "Al166": 1.973, "Zn48": 1.977, "Zn45": 2.119}, "bond_angles_degrees": [93.6, 97.1, 106.2, 106.4, 124.7, 124.7], "iao_charge": -1.22, "iao_charge_in_the_clean_stack": -1.35}, {"atom": "O70", "bonds_angstrom": {"N274": 1.404, "Al194": 1.919, "Al166": 1.924}, "bond_angles_degrees": [116.8, 118.1, 125.0], "iao_charge": -0.53, "iao_charge_in_the_clean_stack": -0.9}], "new_bonds_angstrom": {"Ga4–O114": 1.99, "Zn38–O77": 2.24, "O70–N274": 1.4, "O73–Al168": 2.04, "O87–Al164": 2.24, "O142–Al166": 1.97, "Al168–N274": 1.86, "O228–N274": 1.4}, "broken_bonds_angstrom": {"Ga9–O104": 2.88, "Zn38–O269": 3.3, "Zn63–O142": 3.46, "O70–Al168": 2.77, "O73–Al181": 2.44, "Al168–O228": 2.76}, "largest_move_of_a_host_atom_angstrom": {"within 5 Å": 1.03, "beyond": 0.46}, "localised_orbitals": [{"eV": 1.63, "spin": "both", "filling": 1.0, "share_on_the_near_atoms": 0.94, "largest_shares": {"N274": 0.43, "O228": 0.22, "O70": 0.14}}], "included_correction_for_periodic_images_eV": 0.03, "near_atoms_angstrom": {"O123": [-0.32, -0.22, -0.35], "Zn52": [0.96, -1.17, 0.78], "Zn61": [-0.48, 1.57, 0.58], "Zn28": [0.31, 0.85, -1.92], "Zn53": [-1.79, -1.21, -1.15], "O122": [-0.52, 2.48, -1.23], "O245": [-2.23, 1.35, 1.4], "O259": [1.33, -2.48, -0.91], "O239": [1.12, 2.21, 1.65], "O118": [2.64, -0.35, 1.33], "O219": [2.28, 0.76, -1.9], "N274": [0.43, -0.57, 3.22], "O255": [-2.42, -1.76, 1.79], "O228": [-0.91, -0.24, 3.43], "Al146": [-3.2, -0.14, 1.56], "Zn34": [-0.97, -3.09, 1.61], "Al166": [2.53, 1.14, 2.34], "O78": [-3.57, -0.54, -0.36], "O215": [1.04, -2.84, 2.02], "Zn45": [3.6, 0.47, -0.46], "O70": [1.27, 0.48, 3.63], "Zn62": [2.41, 3.34, 0.52], "O142": [3.72, 1.99, 1.01], "Al168": [0.93, -2.27, 3.79], "Zn38": [3.91, -1.79, 1.42], "O102": [4.26, -1.5, -0.51], "O96": [-4.27, 2.52, -0.35], "O77": [3.32, -3.79, 0.59], "O269": [-4.84, 0.57, 1.9], "Zn24": [-3.78, -3.55, 1.74], "Al194": [1.16, 1.37, 5.33], "O237": [-4.62, -3.78, -0.34], "Zn48": [-5.35, 2.34, 1.3], "Al192": [-4.83, 0.54, 3.66], "O104": [-5.41, -2.29, 2.03], "O128": [4.29, 3.8, -2.89], "O258": [4.4, 4.8, -0.29], "O202": [-4.06, 4.69, -2.33], "Zn63": [-5.37, 3.7, -1.31], "Al186": [-5.2, -2.25, 3.73], "Ga9": [4.95, -4.66, 0.53], "O247": [-5.18, -5.03, 2.03]}}, "change of HSE06's formation energy in a cell of twice the area, eV": 0.14, "higher_forms_without_the_electronic_search": {"HSE06": [{"eV_higher": 0.24, "net_spin_moment_mu_B": 2, "new_bonds_angstrom": {"Zn52–N274": 2.04, "Zn61–N274": 2.14, "O123–N274": 1.24}, "broken_bonds_angstrom": {"Zn52–O123": 2.82, "Zn61–O123": 2.8}}], "r²SCAN": [{"eV_higher": 0.06, "net_spin_moment_mu_B": 0, "new_bonds_angstrom": {"Ga4–O114": 2.0, "Zn38–O77": 2.26, "O70–N274": 1.42, "O73–Al168": 2.05, "O87–Al164": 2.23, "O142–Al166": 1.97, "Al168–N274": 1.86, "O228–N274": 1.41}, "broken_bonds_angstrom": {"Ga9–O104": 2.86, "Zn38–O269": 3.26, "O70–Al168": 2.78, "O73–Al181": 2.43, "Al168–O228": 2.78}}, {"eV_higher": 0.11, "net_spin_moment_mu_B": 0, "new_bonds_angstrom": {"Ga4–O114": 2.05, "O70–N274": 1.44, "O142–Al166": 2.01, "Al168–N274": 1.84, "O228–N274": 1.42}, "broken_bonds_angstrom": {"Ga9–O104": 2.66, "O70–Al168": 2.71, "Al168–O228": 2.71}}, {"eV_higher": 0.23, "net_spin_moment_mu_B": 2, "new_bonds_angstrom": {"Zn28–O91": 2.18, "Zn52–N274": 2.01, "Zn61–N274": 2.08, "O123–N274": 1.26}, "broken_bonds_angstrom": {"Zn28–O219": 2.84, "Zn52–O123": 2.8, "Zn61–O123": 2.81, "Zn64–O90": 2.52}}, {"eV_higher": 0.34, "net_spin_moment_mu_B": 2, "new_bonds_angstrom": {"O228–N274": 1.3}}, {"eV_higher": 0.44, "net_spin_moment_mu_B": 2, "new_bonds_angstrom": {"Zn53–N274": 1.97, "Zn61–O116": 2.25, "O123–N274": 1.26}, "broken_bonds_angstrom": {"Zn28–O123": 2.35, "Zn53–O123": 3.03}}, {"eV_higher": 0.65, "net_spin_moment_mu_B": 0, "new_bonds_angstrom": {"Zn34–O143": 2.3, "O70–N274": 1.54, "O228–N274": 1.47}}, {"eV_higher": 0.9, "net_spin_moment_mu_B": 0, "new_bonds_angstrom": {"Zn52–N274": 1.95, "Zn61–N274": 2.0, "O123–N274": 1.25}, "broken_bonds_angstrom": {"Zn52–O123": 2.79, "Zn61–O123": 2.71}}, {"eV_higher": 0.95, "net_spin_moment_mu_B": 2, "new_bonds_angstrom": {"Zn34–N274": 1.99, "O255–N274": 1.29}, "broken_bonds_angstrom": {"Ga9–O104": 2.7, "Zn34–O255": 2.55, "O101–Al149": 2.58}}, {"eV_higher": 1.15, "net_spin_moment_mu_B": 0, "new_bonds_angstrom": {"Zn52–N274": 1.97, "O123–N274": 1.25}, "broken_bonds_angstrom": {"Zn52–O123": 2.77, "Zn61–O123": 2.75}}, {"eV_higher": 1.27, "net_spin_moment_mu_B": 0, "new_bonds_angstrom": {"Zn34–O143": 2.25, "Zn61–N274": 2.19, "Al146–N274": 2.17, "O228–N274": 1.45, "O245–N274": 1.64}, "broken_bonds_angstrom": {"Zn61–O245": 2.34}}, {"eV_higher": 1.82, "net_spin_moment_mu_B": 0, "new_bonds_angstrom": {"In14–O249": 2.39, "Zn53–N274": 2.15, "Al146–N274": 1.91, "O255–N274": 1.24}, "broken_bonds_angstrom": {"Zn24–O255": 2.41, "Zn53–O78": 2.43, "O101–Al149": 2.83, "Al146–O255": 2.69}}]}}, {"charge": "0", "formation_energy_eV": {"HSE06": 4.0, "HISS": 3.82, "r²SCAN": 3.89}, "in_HSE06": {"net_spin_moment_mu_B": 1, "atoms": [{"atom": "N274", "bonds_angstrom": {"O123": 1.349, "Zn52": 1.906, "Zn61": 1.946}, "bond_angles_degrees": [113.2, 113.9, 127.2], "iao_charge": -0.69}, {"atom": "Zn52", "bonds_angstrom": {"N274": 1.906, "O215": 1.944, "O118": 1.967, "O259": 2.02}, "bond_angles_degrees": [96.9, 101.2, 103.9, 108.8, 115.5, 131.0], "iao_charge": 1.49, "iao_charge_in_the_clean_stack": 1.5}, {"atom": "O123", "bonds_angstrom": {"N274": 1.349, "Zn53": 1.902, "Zn28": 1.971}, "bond_angles_degrees": [102.2, 116.4, 132.2], "iao_charge": -0.73, "iao_charge_in_the_clean_stack": -1.4}, {"atom": "Zn61", "bonds_angstrom": {"N274": 1.946, "O122": 2.01, "O245": 2.044, "O239": 2.054}, "bond_angles_degrees": [95.5, 98.0, 101.3, 115.5, 116.9, 121.5], "iao_charge": 1.51, "iao_charge_in_the_clean_stack": 1.51}], "new_bonds_angstrom": {"Zn52–N274": 1.91, "Zn61–N274": 1.95, "O123–N274": 1.35}, "broken_bonds_angstrom": {"Zn52–O123": 2.74, "Zn61–O123": 2.78}, "largest_move_of_a_host_atom_angstrom": {"within 5 Å": 0.81, "beyond": 0.22}, "hirshfeld_spins": {"N274": 0.66, "O123": 0.19}, "hyperfine_couplings_MHz": [{"atom": "N274", "isotope": "N-14", "isotropic": 36.8, "principal_values": [-3.0, -0.4, 113.9]}, {"atom": "O123", "isotope": "O-17", "isotropic": -20.0, "principal_values": [-89.4, 13.5, 16.0]}, {"atom": "Zn53", "isotope": "Zn-67", "isotropic": 33.8, "principal_values": [30.7, 31.3, 39.5]}, {"atom": "Zn61", "isotope": "Zn-67", "isotropic": -30.3, "principal_values": [-32.4, -30.8, -27.7]}], "localised_orbitals": [{"eV": 0.53, "spin": "up", "filling": 1.0, "share_on_the_near_atoms": 0.93, "largest_shares": {"N274": 0.49, "O123": 0.25}}, {"eV": 1.07, "spin": "up", "filling": 1.0, "share_on_the_near_atoms": 0.96, "largest_shares": {"N274": 0.36, "O123": 0.3, "Zn52": 0.08, "Zn61": 0.08}}, {"eV": 1.37, "spin": "down", "filling": 1.0, "share_on_the_near_atoms": 0.96, "largest_shares": {"N274": 0.38, "O123": 0.28, "Zn61": 0.09, "Zn52": 0.08}}, {"eV": 4.29, "spin": "down", "filling": 0.0, "share_on_the_near_atoms": 0.57, "largest_shares": {"N274": 0.35, "O123": 0.09}}], "included_correction_for_periodic_images_eV": 0.0, "near_atoms_angstrom": {"N274": [0.0, 0.0, 0.0], "O123": [-0.42, -0.27, -1.25], "Zn52": [1.44, -1.11, 0.57], "Zn61": [-0.39, 1.81, 0.59], "Zn28": [0.27, 1.28, -2.26], "Zn53": [-2.01, -1.29, -1.41], "O259": [1.39, -2.39, -1.0], "O245": [-2.19, 1.35, 1.46], "O122": [-0.45, 2.69, -1.22], "O239": [1.27, 2.24, 1.72], "O118": [2.89, 0.04, 1.25], "O219": [2.27, 0.92, -2.07], "O215": [1.05, -2.3, 2.05], "O255": [-2.44, -1.78, 1.82], "Al146": [-3.14, -0.13, 1.65], "Zn34": [-0.87, -3.0, 1.75], "O78": [-3.55, -0.49, -0.41]}}, "change of HSE06's formation energy in a cell of twice the area, eV": 0.04, "higher_forms_without_the_electronic_search": {"HSE06": [{"eV_higher": 0.06, "net_spin_moment_mu_B": 1, "new_bonds_angstrom": {"Zn28–O91": 2.12, "Zn52–N274": 1.91, "Zn61–N274": 1.94, "O123–N274": 1.35}, "broken_bonds_angstrom": {"Zn28–O219": 3.0, "Zn52–O123": 2.74, "Zn61–O123": 2.83, "Zn64–O90": 2.82}}], "r²SCAN": [{"eV_higher": 0.09, "net_spin_moment_mu_B": 1, "new_bonds_angstrom": {"Zn28–O91": 2.14, "Zn52–N274": 1.9, "Zn61–N274": 1.94, "O123–N274": 1.37}, "broken_bonds_angstrom": {"Zn28–O219": 2.96, "Zn52–O123": 2.74, "Zn61–O123": 2.83, "Zn64–O90": 2.87}}, {"eV_higher": 0.2, "net_spin_moment_mu_B": 1, "new_bonds_angstrom": {"Zn34–O143": 2.25, "Zn34–N274": 2.2, "Zn52–N274": 1.99, "Zn61–N274": 2.09, "O123–N274": 1.36}, "broken_bonds_angstrom": {"Zn34–O222": 2.87, "Zn52–O123": 2.77, "Zn61–O123": 2.61, "O78–Al146": 3.03, "O101–Al144": 2.41, "Al149–O257": 2.55}}, {"eV_higher": 0.34, "net_spin_moment_mu_B": 1, "new_bonds_angstrom": {"Zn28–O91": 2.08, "Zn52–N274": 1.9, "Zn53–O255": 2.2, "Zn61–N274": 1.93, "O123–N274": 1.38}, "broken_bonds_angstrom": {"Ga9–O104": 2.69, "Zn28–O219": 3.06, "Zn52–O123": 2.76, "Zn53–O119": 3.06, "Zn61–O123": 2.79, "Zn64–O90": 2.77}}, {"eV_higher": 0.4, "net_spin_moment_mu_B": 1, "new_bonds_angstrom": {"Zn34–N274": 2.12, "Zn53–N274": 1.91, "O123–N274": 1.38}, "broken_bonds_angstrom": {"Zn34–O222": 2.46, "Zn53–O123": 2.87}}, {"eV_higher": 0.56, "net_spin_moment_mu_B": 1, "new_bonds_angstrom": {"Zn34–N274": 1.92, "Zn53–N274": 2.1, "O255–N274": 1.41}, "broken_bonds_angstrom": {"Zn34–O255": 2.56, "O101–Al146": 2.51}}, {"eV_higher": 0.79, "net_spin_moment_mu_B": 1, "new_bonds_angstrom": {"Zn61–N274": 2.21, "Al168–N274": 2.01, "O228–N274": 1.42}}, {"eV_higher": 0.87, "net_spin_moment_mu_B": 1, "new_bonds_angstrom": {"Al146–N274": 2.06, "O228–N274": 1.43}}]}}, {"charge": "−1", "formation_energy_eV": {"HSE06": 6.73, "HISS": 7.1, "r²SCAN": 5.71}, "in_HSE06": {"net_spin_moment_mu_B": 0, "atoms": [{"atom": "N274", "bonds_angstrom": {"O123": 1.48, "Zn52": 1.92, "Zn61": 1.968, "Zn34": 2.068}, "bond_angles_degrees": [92.3, 102.9, 103.8, 104.4, 113.9, 134.4], "iao_charge": -1.12}, {"atom": "Zn34", "bonds_angstrom": {"O255": 1.964, "N274": 2.068, "O203": 2.09, "O143": 2.269}, "bond_angles_degrees": [79.8, 81.8, 91.5, 103.0, 115.1, 173.3], "iao_charge": 1.47, "iao_charge_in_the_clean_stack": 1.54}, {"atom": "O215", "bonds_angstrom": {"Al168": 1.818, "Ga4": 1.847, "Zn52": 1.986}, "bond_angles_degrees": [109.6, 119.0, 125.1], "iao_charge": -1.01, "iao_charge_in_the_clean_stack": -1.01}, {"atom": "O222", "bonds_angstrom": {"Al162": 1.734, "Al144": 1.823, "Al168": 1.96}, "bond_angles_degrees": [96.4, 126.1, 128.5], "iao_charge": -0.89, "iao_charge_in_the_clean_stack": -0.95}, {"atom": "O248", "bonds_angstrom": {"Al185": 1.829, "Ga5": 1.917, "Ga4": 1.92}, "bond_angles_degrees": [104.7, 115.1, 131.7], "iao_charge": -0.82, "iao_charge_in_the_clean_stack": -0.84}, {"atom": "Zn52", "bonds_angstrom": {"N274": 1.92, "O118": 1.952, "O215": 1.986, "O259": 2.103}, "bond_angles_degrees": [90.6, 96.6, 99.2, 100.6, 130.5, 131.0], "iao_charge": 1.46, "iao_charge_in_the_clean_stack": 1.5}, {"atom": "O123", "bonds_angstrom": {"N274": 1.48, "Zn53": 1.859, "Zn28": 1.925}, "bond_angles_degrees": [100.6, 116.2, 125.5], "iao_charge": -0.9, "iao_charge_in_the_clean_stack": -1.4}, {"atom": "Zn60", "bonds_angstrom": {"O93": 1.947, "O110": 1.958, "O79": 1.971, "O253": 2.162}, "bond_angles_degrees": [81.1, 84.9, 109.9, 110.8, 123.5, 126.2], "iao_charge": 1.47, "iao_charge_in_the_clean_stack": 1.47}], "new_bonds_angstrom": {"In14–O249": 2.41, "Zn34–O143": 2.27, "Zn34–N274": 2.07, "Zn52–N274": 1.92, "Zn61–N274": 1.97, "O123–N274": 1.48}, "broken_bonds_angstrom": {"Zn34–O215": 2.39, "Zn34–O222": 3.07, "Zn34–O248": 2.93, "Zn52–O123": 2.69, "Zn60–O80": 2.67, "Zn61–O123": 2.71, "Zn64–O90": 2.8, "O78–Al146": 3.22, "O101–Al144": 2.47, "Al149–O257": 2.7}, "largest_move_of_a_host_atom_angstrom": {"within 5 Å": 1.06, "beyond": 0.45}, "localised_orbitals": [{"eV": 1.14, "spin": "both", "filling": 1.0, "share_on_the_near_atoms": 0.94, "largest_shares": {"N274": 0.36, "O123": 0.22, "Zn34": 0.08, "Zn61": 0.06}}, {"eV": 1.63, "spin": "both", "filling": 1.0, "share_on_the_near_atoms": 0.96, "largest_shares": {"N274": 0.42, "O123": 0.28, "Zn52": 0.09}}], "included_correction_for_periodic_images_eV": 0.05, "near_atoms_angstrom": {"N274": [-0.33, -0.44, 0.14], "O123": [-0.38, -0.41, -1.34], "Zn61": [-0.43, 1.46, 0.63], "Zn52": [1.49, -0.93, 0.52], "Zn28": [0.25, 1.21, -2.17], "Zn34": [-1.07, -2.19, 0.97], "O122": [-0.5, 2.57, -1.09], "Zn53": [-2.04, -1.21, -1.64], "O259": [1.47, -2.31, -1.07], "O239": [1.16, 2.15, 1.72], "O245": [-2.18, 1.52, 1.59], "O219": [2.25, 0.86, -2.0], "O215": [1.08, -2.17, 2.02], "O118": [2.96, 0.09, 1.3], "O143": [-1.52, -3.04, -1.09], "O255": [-2.63, -1.58, 1.98], "Al146": [-3.04, 0.11, 2.13], "O78": [-3.66, -0.46, -0.97], "Ga5": [0.24, -3.69, -1.07], "Al168": [0.71, -1.48, 3.66], "Ga4": [1.89, -3.81, 1.71], "O248": [0.55, -4.6, 0.58], "O203": [-1.86, -4.03, 1.57], "Al144": [-2.06, -2.01, 3.78], "O222": [-0.53, -2.99, 3.88], "Al185": [-1.04, -5.42, 0.97], "Al162": [-0.3, -4.45, 4.79], "O253": [-4.62, 3.26, -5.03], "O93": [-2.82, 4.88, -6.17], "O79": [-4.34, 2.12, -7.57], "Zn60": [-4.33, 4.01, -7.04], "O110": [5.05, 4.9, -7.7]}}, "change of HSE06's formation energy in a cell of twice the area, eV": 0.11, "higher_forms_without_the_electronic_search": {"r²SCAN": [{"eV_higher": 0.04, "net_spin_moment_mu_B": 0, "new_bonds_angstrom": {"In14–O249": 2.28, "Zn34–N274": 2.04, "Zn53–N274": 1.94, "O123–N274": 1.53, "Al146–O228": 1.88, "Al146–N274": 1.99}, "broken_bonds_angstrom": {"Zn34–O222": 2.69, "Zn53–O123": 2.73, "O78–Al146": 3.63, "O101–Al144": 2.4, "Al146–O269": 3.14, "Al149–O257": 2.65}}, {"eV_higher": 0.09, "net_spin_moment_mu_B": 0, "new_bonds_angstrom": {"Zn28–O91": 2.09, "Zn52–N274": 1.89, "Zn53–N274": 1.91, "Zn61–N274": 1.94, "Zn64–O123": 2.1, "O123–N274": 1.54}, "broken_bonds_angstrom": {"Ga9–O104": 2.7, "Zn28–O219": 3.11, "Zn52–O123": 2.76, "Zn53–O119": 3.12, "Zn61–O123": 2.95, "Zn64–O90": 3.25}}, {"eV_higher": 0.15, "net_spin_moment_mu_B": 0, "new_bonds_angstrom": {"Zn52–N274": 1.89, "Zn53–N274": 2.01, "Zn61–N274": 1.95, "Zn64–O123": 2.17, "O123–N274": 1.56}, "broken_bonds_angstrom": {"Zn52–O123": 2.71, "Zn61–O123": 2.94, "Zn64–O90": 3.18}}, {"eV_higher": 0.49, "net_spin_moment_mu_B": 0, "new_bonds_angstrom": {"Zn34–N274": 1.93, "Zn53–N274": 2.02, "Al146–N274": 1.92, "O255–N274": 1.6}, "broken_bonds_angstrom": {"Zn34–O255": 2.47, "O101–Al146": 2.73, "Al149–O257": 2.52}}, {"eV_higher": 0.76, "net_spin_moment_mu_B": 0, "new_bonds_angstrom": {"Zn34–N274": 2.05, "Zn38–O215": 2.11, "Zn61–N274": 2.02, "O87–Al192": 2.01, "Al168–N274": 1.91, "O228–N274": 1.51}, "broken_bonds_angstrom": {"Zn34–O215": 2.92, "Zn38–O269": 2.85, "Zn61–O122": 3.05, "Al144–O222": 3.13, "Al168–O228": 2.48}}, {"eV_higher": 0.86, "net_spin_moment_mu_B": 0, "new_bonds_angstrom": {"In14–O249": 2.22, "Zn31–N274": 2.17, "Zn40–O91": 2.29, "Zn53–N274": 1.94, "Al146–N274": 1.8, "O255–N274": 1.47}, "broken_bonds_angstrom": {"Zn53–O78": 2.51, "Zn53–O119": 2.59, "Zn55–O90": 2.68, "O101–Al149": 2.63, "Al144–O222": 2.36, "Al146–O255": 2.75}}, {"eV_higher": 1.13, "net_spin_moment_mu_B": 0, "new_bonds_angstrom": {"Zn34–O143": 2.27, "Zn34–N274": 2.1, "Zn52–N274": 2.33, "Zn61–N274": 2.17, "Al146–N274": 2.14, "O228–N274": 1.59}, "broken_bonds_angstrom": {"Zn34–O222": 2.55}}]}}], "charges_tried_and_not_held": {"r²SCAN": {"+5": "a hole lay in the stack's own filled states, wholly or in part", "−2": "an electron lay in the stack's own empty states, wholly or in part", "−3": "an electron lay in the stack's own empty states, wholly or in part"}}, "agreement_of_the_functionals": {"formation_energies_of_one_sign": "3 of 5"}, "run_times": ["r²SCAN relaxation in our DFT code, 54 runs (273 to 274 atoms): 41 to 2,827 s each on 16 vCPUs (AMD EPYC, AMD EPYC 9755, Intel Xeon, Intel Xeon 6975P-C, Intel Xeon Platinum 8375C).", "search of the defect's forms with the learned potential PET-MAD, 2 runs (274 atoms): 463 to 582 s each on 16 vCPUs (AMD EPYC).", "r²SCAN single point with a search for lower states in our DFT code, 6 runs (273 to 274 atoms): 156 to 816 s each on 16 vCPUs (AMD EPYC, Intel Xeon, Intel Xeon 6975P-C).", "r²SCAN rough single points on the proposed forms in our DFT code, 4 runs (274 atoms): 193 to 389 s each on 16 vCPUs (Intel Xeon).", "relaxations with a learned potential, and not DFT, 10 runs (274 atoms): 9 to 22 s each on one shared H100.", "r²SCAN relaxation in our DFT code, 9 runs (273 to 274 atoms): 15 to 26 s each on one H100.", "r²SCAN single point with a search for lower states in our DFT code (274 atoms): 14 s on one H100.", "HSE06 relaxation in our DFT code (273 atoms): 400 s on 16 vCPUs (AMD EPYC).", "HSE06 single point with a search for lower states in our DFT code (273 atoms): 607 s on 32 vCPUs (AMD EPYC).", "HSE06 relaxation in our DFT code, 13 runs (274 to 547 atoms): 20 to 124 s each on one H100.", "HSE06 single point with a search for lower states in our DFT code, 10 runs (274 atoms): 40 to 110 s each on one H100.", "HISS single point with a search for lower states in our DFT code, 5 runs (274 atoms): 56 to 84 s each on one H100.", "HISS single point with a search for lower states in our DFT code (273 atoms): 625 s on 32 vCPUs (AMD EPYC).", "TASK single point with a search for lower states in our DFT code, 5 runs (274 atoms): 13 to 17 s each on one H100.", "TASK single point with a search for lower states in our DFT code (273 atoms): 135 s on 16 vCPUs (AMD EPYC).", "HSE06 relaxation in our DFT code (546 atoms): 30 s on one H200."]}